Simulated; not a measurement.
{"formula": "TlAgTiTe3", "space_group": "P2_1/m", "property": "orbital make-up of the electronic states", "method": {"name": "r²SCAN+rVV10, with Löwdin's projections of the states", "program": "our DFT code", "known_error": "In our tests on 61 crystals, our DFT code and VASP agreed within 0.05 eV on a centre and 1 point on a share nine times in ten, but another choice of orbitals often changes a share by 10 to 60% of itself, and typically moves a centre by 0.1 eV, or by 0.3 for an early metal's d and 0.7 for a metal's p."}, "notes": ["Our DFT code projects the states on free atoms' orbitals, made orthogonal by Löwdin's method, and our own script averages over energy, so counts and shares are approximate.", "A shell's centre is the mean energy of the middle 80% of its filled states, over all its element's atoms, and its marks are the means around their 10% and 90% points. Its count includes its share of the bonds, so a formally empty shell has one too.", "The shares of the highest filled and the lowest empty state are means over any states that are degenerate with them. Those within 0.3 eV can differ, since a flatter band nearby can outweigh that state.", "The rest of the states lies in shells that aren't named, such as most elements' outer s, or in no orbital, as between the atoms. Most metals' empty p shells aren't projected on, so their neighbours' counts and shares take in part of that weight.", "These states are calculated without spin–orbit coupling, which would split Te 5p and Tl 6p.", "The remaining notes are on the crystal's structure and ground state.", "r²SCAN+rVV10 puts Cu's and Ag's filled d levels too high, so such a compound's gap is typically 0.6 to 1.1 eV too narrow, and can close."], "structure": {"cell": {"a": 8.477, "b": 4.037, "c": 10.408, "beta": 109.75}, "sites": [["Tl", "2e", 0.241, 0.25, 0.2165], ["Ag", "2e", 0.4322, 0.25, 0.8975], ["Ti", "2e", 0.7982, 0.25, 0.33], ["Te", "2e", 0.4108, 0.25, 0.6296], ["Te", "2e", 0.7831, 0.25, 0.0652], ["Te", "2e", 0.9523, 0.25, 0.621]], "relaxed_in": "r²SCAN+rVV10", "starting_structure": "a calculated one, made by putting other elements into a structure from the Materials Project or the Crystallography Open Database and relaxing it with the learned potential PET-OMat"}, "values": {"filled_shells": {"Tl 6s": {"electrons_per_atom": 1.9, "centre_eV": -5.43, "lower_mark_eV": -6.8, "upper_mark_eV": -2.0}, "Tl 6p": {"electrons_per_atom": 1.1, "centre_eV": null, "lower_mark_eV": null, "upper_mark_eV": -1.5}, "Ag 4d": {"electrons_per_atom": 9.8, "centre_eV": -4.97, "lower_mark_eV": -5.7, "upper_mark_eV": -3.4}, "Ti 3d": {"electrons_per_atom": 2.8, "centre_eV": -2.36, "lower_mark_eV": -5.7, "upper_mark_eV": -0.8}, "Te 5s": {"electrons_per_atom": 1.8, "centre_eV": -11.44, "lower_mark_eV": -12.2, "upper_mark_eV": -8.3}, "Te 5p": {"electrons_per_atom": 4.5, "centre_eV": -2.88, "lower_mark_eV": -5.4, "upper_mark_eV": -1.1}}, "shares_within_0.3_eV_of_the_valence_band_top_percent": {"Te 5p": 57, "Ti 3d": 30, "Tl 6s": 5, "Ag 4d": 3, "Tl 6p": 2, "the rest": 3}, "shares_within_0.3_eV_of_the_conduction_band_bottom_percent": {"Ti 3d": 79, "Te 5p": 10, "Tl 6p": 5, "Ag 4d": 1, "Te 5s": 1, "the rest": 4}, "shares_of_the_highest_filled_state_percent": {"Te 5p": 46, "Ti 3d": 36, "Tl 6s": 8, "Ag 4d": 2, "Tl 6p": 2, "the rest": 6}, "shares_of_the_lowest_empty_state_percent": {"Ti 3d": 80, "Te 5p": 10, "Tl 6p": 3, "Te 5s": 2, "Tl 6s": 1, "Ag 4d": 1, "the rest": 5}}, "ground_state": {"method": "r²SCAN+rVV10", "program": "our DFT code", "energy_above_hull_meV_per_atom": 6, "magnetic_order": "none"}, "notes_on_the_results": {"notes": ["Part of Tl 6p lies far down, among the s bands, which pull its lower mark down to −11.7 eV, and can pull its centre too, which comes out at −4.84 eV, so neither is given as a value.", "Energies are from the valence-band top, and states are counted down to −12 eV, or −17 for Tl 6s, Tl 6p, Ti 3d, Te 5s and Te 5p. A shell may have gaps between its marks, so its centre is a mean and needn't be a level. Weight in a distant band can pull a mark far out, and the centre too."]}, "run_times": {"this_property": ["Our DFT code, r²SCAN+rVV10 single point with density of states (12 atoms, 84 k-points, 588-point k-mesh for the density of states): 69 s on 16 vCPUs (Intel Xeon)."]}}